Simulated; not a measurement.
{"formula": "C6H6Cl2N2OPd", "space_group": "P2_1/c", "property": "orbital make-up of the electronic states", "method": {"name": "r²SCAN+rVV10, with Löwdin's projections of the states", "program": "our DFT code", "known_error": "In our tests on 61 crystals, our DFT code and VASP agreed within 0.05 eV on a centre and 1 point on a share nine times in ten, but another choice of orbitals often changes a share by 10 to 60% of itself, and typically moves a centre by 0.1 eV, or by 0.3 for an early metal's d and 0.7 for a metal's p."}, "notes": ["Our DFT code projects the states on free atoms' orbitals, made orthogonal by Löwdin's method, and our own script averages over energy, so counts and shares are approximate.", "A shell's centre is the mean energy of the middle 80% of its filled states, over all its element's atoms, and its marks are the means around their 10% and 90% points. Its count includes its share of the bonds, so a formally empty shell has one too.", "Energies are from the valence-band top, and states are counted down to −12 eV. A shell may have gaps between its marks, so its centre is a mean and needn't be a level. Weight in a distant band can pull a mark far out, and the centre too.", "The shares of the highest filled and the lowest empty state are means over any states that are degenerate with them. Those within 0.3 eV can differ, since a flatter band nearby can outweigh that state.", "The rest of the states lies in shells that aren't named, such as most elements' outer s, or in no orbital, as between the atoms. Most metals' empty p shells aren't projected on, so their neighbours' counts and shares take in part of that weight.", "The remaining notes are on the crystal's structure and ground state.", "In a crystal of molecules, the gap in r²SCAN+rVV10 was typically 35 to 45% narrower than by G₀W₀ in our tests."], "caution": "Some of these results are doubtful; see the notes after them.", "structure": {"cell": {"a": 6.086, "b": 15.855, "c": 8.989, "beta": 101.99}, "sites": [["Pd", "4e", 0.0116, 0.2238, 0.0503], ["C", "4e", 0.1351, 0.5968, 0.9008], ["C", "4e", 0.2582, 0.5372, 0.8397], ["C", "4e", 0.3092, 0.7061, 0.7967], ["C", "4e", 0.3287, 0.7039, 0.2833], ["C", "4e", 0.4088, 0.5639, 0.7526], ["C", "4e", 0.435, 0.6495, 0.7311], ["O", "4e", 0.2054, 0.5754, 0.3361], ["N", "4e", 0.1596, 0.6794, 0.8798], ["N", "4e", 0.1958, 0.6603, 0.3474], ["H", "4e", 0.0125, 0.58, 0.9675], ["H", "4e", 0.0918, 0.5551, 0.3915], ["H", "4e", 0.2335, 0.0292, 0.3596], ["H", "4e", 0.4466, 0.6746, 0.2238], ["H", "4e", 0.4472, 0.1734, 0.834], ["H", "4e", 0.5047, 0.5187, 0.7019], ["Cl", "4e", 0.1817, 0.1005, 0.9987], ["Cl", "4e", 0.2333, 0.1941, 0.4309]], "relaxed_in": "r²SCAN+rVV10", "starting_structure": "a measured one from the Crystallography Open Database"}, "values": {"filled_shells": {"Pd 4d": {"electrons_per_atom": 8.7, "centre_eV": -1.9, "lower_mark_eV": -4.9, "upper_mark_eV": -0.3}, "C 2p": {"electrons_per_atom": 2.7, "centre_eV": -5.23, "lower_mark_eV": -9.6, "upper_mark_eV": -1.6}, "O 2p": {"electrons_per_atom": 4.3, "centre_eV": -5.39, "lower_mark_eV": -9.6, "upper_mark_eV": -1.6}, "N 2p": {"electrons_per_atom": 3.3, "centre_eV": -5.94, "lower_mark_eV": -10.1, "upper_mark_eV": -1.9}, "H 1s": {"electrons_per_atom": 0.6, "centre_eV": -6.36, "lower_mark_eV": -10.2, "upper_mark_eV": -3.6}, "Cl 3p": {"electrons_per_atom": 5.5, "centre_eV": -1.97, "lower_mark_eV": -3.7, "upper_mark_eV": -0.5}}, "shares_within_0.3_eV_of_the_valence_band_top_percent": {"Pd 4d": 45, "Cl 3p": 33, "C 2p": 12, "N 2p": 4, "O 2p": 2, "the rest": 4}, "shares_within_0.3_eV_of_the_conduction_band_bottom_percent": {"C 2p": 27, "N 2p": 25, "Pd 4d": 24, "Cl 3p": 12, "O 2p": 3, "H 1s": 1, "the rest": 8}, "shares_of_the_highest_filled_state_percent": {"Pd 4d": 40, "Cl 3p": 34, "C 2p": 16, "N 2p": 4, "O 2p": 2, "the rest": 3}, "shares_of_the_lowest_empty_state_percent": {"C 2p": 47, "N 2p": 32, "Pd 4d": 8, "O 2p": 4, "Cl 3p": 4, "the rest": 6}}, "ground_state": {"method": "r²SCAN+rVV10", "program": "our DFT code", "energy_above_hull_meV_per_atom": 303, "magnetic_order": "none"}, "notes_on_the_results": {"notes": ["What a shell has below the lowest energy that is counted, as in the 2s bands of N, O and F, is left out, so its count can be short. That limit may run through a band here, so the marks and centres of N 2p and H 1s may depend on it."]}, "run_times": {"this_property": ["Our DFT code, r²SCAN+rVV10 single point with density of states (72 atoms, 45 k-points, 280-point k-mesh for the density of states): 4.7 min on 16 vCPUs (Intel Xeon)."]}}